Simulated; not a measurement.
{"formula": "RbAuC2", "space_group": "P4/mmm", "property": "band gap", "method": {"name": "HSE06, without phonons or spin–orbit coupling, but for the values that name the coupling", "program": "dft", "known_error": "In our tests on 150 semiconductors to which it gave 1 to 4 eV, HSE06 missed the measured gap by 0.3 eV on average, and was up to about 1 eV too narrow in ionic ones."}, "notes": ["The change that spin–orbit coupling makes to the gap is from HSE06 made self-consistent with it.", "In our tests on 16 gaps under 4 eV, HSE06 with the coupling was 0.2 eV narrower than measured on average, and it can be 1 eV narrower in an ionic crystal."], "values": {"band_gap_eV": 2.97, "gap_type": "indirect", "valence_top_at": "Z", "conduction_bottom_at": "A", "least_direct_gap_eV": 3.09, "least_direct_gap_at": "A", "band_gap_with_spin_orbit_eV": 2.6, "least_direct_gap_with_spin_orbit_eV": 2.72}, "structure": {"cell": {"a": 4.493, "c": 5.191}, "sites": [["Rb", "1a", 0, 0, 0], ["Au", "1d", 0.5, 0.5, 0.5], ["C", "2h", 0.5, 0.5, 0.1194]], "relaxed_in": "r²SCAN", "starting_structure": "a calculated one from the Materials Project"}, "ground_state": {"method": "r²SCAN", "program": "dft", "energy_above_hull_meV_per_atom": 309, "band_gap_eV": 2.23, "band_gap_with_spin_orbit_eV": 1.85, "magnetic_order": "none"}, "run_times": {"this_property": ["HSE06 single point with band energies (4 atoms, 5×5×5 k-mesh, bands at 5 k-points): 9 s on 16 vCPUs (AMD EPYC).", "HSE06 single point (4 atoms, 32 k-points): 6 s on 16 vCPUs (AMD EPYC).", "HSE06+SOC single point (4 atoms, 32 k-points): 14 s on 16 vCPUs (AMD EPYC).", "Together these used 7.7 vCPU-minutes."]}}